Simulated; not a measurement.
{"formula": "TiZnAl6", "space_group": "P4/mmm", "property": "Bader charges", "method": {"name": "r²SCAN, with Bader's analysis of the density", "program": "our DFT code", "known_error": "In our tests on over 100 crystals, our DFT code's and VASP's mean charges of an element differed by 0.01 e in the median, and by about 0.3 e at most, in perchlorates, where our DFT code's match a calculation with all the electrons."}, "notes": ["Sites are numbered by element in the order of the structure's list, and are given only where an element's atoms differ by 0.05 e or more.", "A Bader charge is not an oxidation state: in a salt it's usually smaller, and in an alloy it also counts how the atoms share the space.", "Our own script averages the atoms' charges, and gives any maximum of the density on a bond between two like atoms of a non-metal or metalloid to those atoms.", "Electrons between the atoms, as in an electride, count as an atom's unless the density has a maximum there."], "structure": {"cell": {"a": 5.692, "c": 3.901}, "sites": [["Ti", "1a", 0, 0, 0], ["Zn", "1c", 0.5, 0.5, 0], ["Al", "2f", 0, 0.5, 0], ["Al", "4k", 0.2492, 0.2492, 0.5]], "relaxed_in": "r²SCAN", "starting_structure": "a calculated one from the Alexandria database"}, "values": {"mean_charges_e": {"Ti": 0.89, "Zn": -0.41, "Al": -0.08}, "charges_of_unlike_sites_e": {"Al1": -0.16, "Al2": -0.04}, "mean_basin_volumes_Å3": {"Ti": 12.2, "Zn": 16.6, "Al": 16.3}}, "ground_state": {"method": "r²SCAN", "program": "our DFT code", "energy_above_hull_meV_per_atom": 59, "magnetic_order": "none"}, "run_times": {"this_property": ["Our DFT code, r²SCAN single point with Bader charges (8 atoms, 648 k-points): 20 s on 4 vCPUs (AMD EPYC)."]}}